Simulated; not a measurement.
{"material": "Ru(0001) on N-ended Ta₂N(11−21) (ε-Fe₂N structure)", "family": "metal films on ceramics with which they would react", "design": {"metal": "Ru(0001)", "substrate": "Ta2N(11-21):N"}, "interface": "Ru(0001) on N-ended Ta₂N(11−21) (ε-Fe₂N structure)", "metal_structure": "hcp", "model": "A clean film on a clean face, at 0 K. It is strained to a common cell with at least six of its atoms to a layer, and never to a smaller one or a multiple of that, even where the two lattices match, so it usually meets the face at many different sites. The work of adhesion is the work to part them, or twice the metal's surface energy if that is less. The contact angle follows from it by the Young–Dupré equation.", "method": "r²SCAN+rVV10 with PAW at 450 eV, in the DFT code. The learned potential PET-MAD searched for the face's reconstruction and the film's placing, and DFT relaxed the lowest that it found, with the ceramic's lower half held and the film's outer layers rigid. There is no dipole correction. Each material's crystal and surface energy, and an insulator's band edges, were calculated once beforehand, and aren't among this design's timed runs.", "check_against_measurements": {"summary": "This method failed its check. On 45 pairs that would react, changes in the work of adhesion were 1.3 J/m² from those of liquid drops, mostly read at second hand, where 0.45 was allowed and predicting none gives 0.94. Under half of the large changes had the right sign. The drops' works were divided by 0.78, for temperature. A real drop lies on the products of its reaction, while this film lies on the unreacted crystal. The angle was not scored, and the height and any barrier are unchecked.", "properties": {}}, "warnings": ["This face's ending names its highest atoms, or an ionic crystal's highest cation, which needn't make up its whole outer plane."], "work_of_adhesion_J_per_m2": 3.57, "work_to_part_J_per_m2": 3.57, "work_to_part_before_sides_relax_J_per_m2": 4.22, "work_to_part_by_PET_MAD_J_per_m2": 3.01, "given_back_as_sides_relax_J_per_m2": {"film": 0.19, "ceramic": 0.46}, "contact_angle_degrees": 84, "metal_surface_energy_J_per_m2": 3.24, "ceramic_surface_energy_mean_of_both_faces_J_per_m2": 2.89, "first_layer_above_highest_ceramic_atom_angstrom": 1.54, "first_layer_to_nearest_ceramic_atom": {"Ru–Ta": {"least_angstrom": 2.64, "mean_angstrom": 2.79, "film_atoms": 8, "film_atoms_near_the_least": 7, "near_means_within_angstrom": 0.35}, "Ru–N": {"least_angstrom": 2.04, "mean_angstrom": 2.4, "film_atoms": 8, "film_atoms_near_the_least": 4, "near_means_within_angstrom": 0.35}}, "in_the_top_angstrom_of_a_cell_of_the_bare_face": "4 N and 3 Ta", "area_angstrom2": 51.1, "film_principal_strains": [0.0357, -0.0208], "angle_as_laid_between_film_shortest_in_plane_bond_and_face_shortest_repeat_degrees": 19.3, "k_mesh": [4, 4, 1], "crystals": ["Ta₂N is indexed in P-31m, with a = 5.279 Å, c = 4.921 Å, as DFT relaxed it. It started from the Materials Project's entry mp-1079438, which PET-MAD relaxed first."], "structure_relaxed_by_PET_MAD": {"cell_angstrom": [[7.217, 0.0, 0.0], [1.424, 7.075, 0.0], [0.0, 0.0, 27.137]], "elements": ["Ta", "Ta", "Ta", "N", "Ta", "Ta", "Ta", "N", "N", "Ta", "Ta", "Ta", "N", "Ta", "Ta", "Ta", "N", "N", "Ta", "Ta", "Ta", "N", "Ta", "Ta", "Ta", "N", "N", "Ta", "Ta", "Ta", "N", "Ta", "Ta", "Ta", "N", "N", "Ru", "Ru", "Ru", "Ru", "Ru", "Ru", "Ru", "Ru", "Ru", "Ru", "Ru", "Ru", "Ru", "Ru", "Ru", "Ru", "Ru", "Ru", "Ru", "Ru", "Ru", "Ru", "Ru", "Ru", "Ru", "Ru", "Ru", "Ru", "Ru", "Ru", "Ru", "Ru"], "positions_angstrom": [[5.106, 4.09, 5.674], [3.019, 6.564, 5.656], [6.937, 1.785, 5.663], [1.862, 1.575, 5.519], [2.045, 3.654, 5.948], [3.994, 1.327, 5.938], [7.42, 6.055, 5.875], [7.181, 3.943, 5.5], [3.555, 4.91, 6.831], [1.729, 1.43, 7.822], [7.042, 3.779, 7.852], [5.095, 6.152, 7.803], [7.208, 5.921, 7.96], [5.968, 0.986, 8.215], [2.098, 5.686, 8.199], [4.06, 3.332, 8.212], [3.608, 6.893, 9.187], [7.47, 2.177, 9.187], [7.059, 5.767, 10.164], [3.655, 1.093, 10.196], [1.718, 3.384, 10.188], [3.842, 3.181, 10.409], [4.106, 5.275, 10.469], [5.977, 2.87, 10.593], [0.667, 0.53, 10.501], [7.583, 4.156, 13.698], [5.63, 6.585, 11.517], [3.678, 3.039, 12.622], [1.708, 5.341, 12.692], [5.717, 0.597, 12.566], [0.587, 0.362, 12.643], [0.862, 2.437, 12.794], [2.654, 0.12, 12.898], [5.876, 4.89, 12.863], [4.178, 1.36, 13.677], [3.762, 5.127, 12.55], [0.325, 2.891, 15.363], [2.565, 4.646, 15.308], [2.151, 7.29, 15.215], [5.027, 3.756, 15.306], [4.708, 6.369, 15.324], [2.862, 1.981, 15.098], [7.252, 5.561, 15.144], [6.877, 8.235, 15.283], [1.369, 1.652, 17.341], [3.51, 3.405, 17.39], [3.139, 6.098, 17.332], [6.033, 2.54, 17.392], [5.712, 5.196, 17.389], [5.313, 7.865, 17.37], [1.021, 4.357, 17.373], [7.842, 6.976, 17.346], [0.383, 2.863, 19.509], [2.543, 4.632, 19.509], [2.175, 7.284, 19.509], [5.072, 3.747, 19.509], [4.704, 6.4, 19.509], [2.911, 1.978, 19.509], [7.232, 5.516, 19.509], [6.864, 8.169, 19.509], [1.348, 1.684, 21.637], [3.509, 3.452, 21.637], [3.141, 6.106, 21.637], [6.037, 2.568, 21.637], [5.669, 5.221, 21.637], [5.301, 7.874, 21.637], [0.98, 4.337, 21.637], [7.829, 6.99, 21.637]]}, "structure_relaxed_by_DFT": {"cell_angstrom": [[7.217, 0.0, 0.0], [1.424, 7.075, 0.0], [0.0, 0.0, 27.137]], "elements": ["Ta", "Ta", "Ta", "N", "Ta", "Ta", "Ta", "N", "N", "Ta", "Ta", "Ta", "N", "Ta", "Ta", "Ta", "N", "N", "Ta", "Ta", "Ta", "N", "Ta", "Ta", "Ta", "N", "N", "Ta", "Ta", "Ta", "N", "Ta", "Ta", "Ta", "N", "N", "Ru", "Ru", "Ru", "Ru", "Ru", "Ru", "Ru", "Ru", "Ru", "Ru", "Ru", "Ru", "Ru", "Ru", "Ru", "Ru", "Ru", "Ru", "Ru", "Ru", "Ru", "Ru", "Ru", "Ru", "Ru", "Ru", "Ru", "Ru", "Ru", "Ru", "Ru", "Ru"], "positions_angstrom": [[5.106, 4.09, 5.674], [3.019, 6.564, 5.656], [6.937, 1.785, 5.663], [1.862, 1.575, 5.519], [2.045, 3.654, 5.948], [3.994, 1.327, 5.938], [7.42, 6.055, 5.875], [7.181, 3.943, 5.5], [3.555, 4.91, 6.831], [1.729, 1.43, 7.822], [7.042, 3.779, 7.852], [5.095, 6.152, 7.803], [7.208, 5.921, 7.96], [5.968, 0.986, 8.215], [2.098, 5.686, 8.199], [4.06, 3.332, 8.212], [3.608, 6.893, 9.187], [7.47, 2.177, 9.187], [7.037, 5.767, 10.141], [3.67, 1.094, 10.191], [1.736, 3.398, 10.156], [3.843, 3.196, 10.422], [4.111, 5.295, 10.485], [5.982, 2.914, 10.568], [0.674, 0.537, 10.517], [7.581, 4.185, 13.694], [5.629, 6.592, 11.502], [3.694, 3.055, 12.625], [1.719, 5.366, 12.702], [5.687, 0.624, 12.531], [0.588, 0.379, 12.686], [0.846, 2.456, 12.774], [2.657, 0.142, 12.875], [5.872, 4.896, 12.854], [4.196, 1.378, 13.676], [3.759, 5.152, 12.542], [0.323, 2.888, 15.325], [2.556, 4.615, 15.278], [2.149, 7.28, 15.158], [5.009, 3.749, 15.283], [4.723, 6.372, 15.309], [2.868, 1.976, 15.106], [7.241, 5.57, 15.15], [6.869, 8.225, 15.274], [1.359, 1.64, 17.327], [3.504, 3.407, 17.376], [3.137, 6.086, 17.291], [6.041, 2.533, 17.37], [5.697, 5.192, 17.379], [5.315, 7.848, 17.375], [1.006, 4.324, 17.368], [7.853, 6.97, 17.336], [0.385, 2.85, 19.447], [2.545, 4.619, 19.447], [2.177, 7.272, 19.447], [5.073, 3.735, 19.447], [4.705, 6.388, 19.447], [2.913, 1.966, 19.447], [7.233, 5.503, 19.447], [6.865, 8.156, 19.447], [1.35, 1.671, 21.575], [3.51, 3.44, 21.575], [3.142, 6.093, 21.575], [6.038, 2.556, 21.575], [5.671, 5.209, 21.575], [5.303, 7.862, 21.575], [0.982, 4.324, 21.575], [7.831, 6.977, 21.575]]}, "notes_on_the_results": {"warnings": ["By PET-MAD's energies of known phases, these two would react, by 0.06 eV an atom. This is their contact before any new phase has grown."]}, "run_times": ["search of a film's placings with PET-MAD (68 atoms): 72 s on 16 vCPUs (AMD EPYC).", "r²SCAN+rVV10 relaxation of a slab, 5 runs (32 to 68 atoms): 29 to 111 s each on 16 vCPUs (AMD EPYC)."]}